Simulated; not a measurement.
{"formula": "BaIn2O4", "space_group": "P2_1/m", "property": "dielectric response", "method": {"name": "r²SCAN perturbation theory, at 0 K", "program": "dft", "known_error": "In our tests against measurements, in r²SCAN, electronic permittivities of main-group and closed-shell compounds were typically 4% too high (65 crystals), and static ones under 20 were 4% off (85, mostly measured at room temperature)."}, "notes": ["The indices and the reflectance, at normal incidence, hold well below the gap and above the vibrations, and the polarisability is by Clausius and Mossotti's relation. A single permittivity is a mean over directions, and the single index and the reflectance follow from the mean electronic permittivity. The principal indices are listed lowest first, and the birefringence is their spread.", "Tensors have x along a and y in the plane of a and b, and a Born tensor is that of the atom at its site's listed position, with a row for each direction of the field. An element's sites are numbered in the structure's order.", "The listed frequencies are harmonic, at Γ and transverse, with each degenerate set given once. Stability away from Γ wasn't calculated.", "The remaining notes are on the crystal's structure and ground state.", "The gap in r²SCAN is typically 20 to 30% too narrow, by our tests."], "values": {"static_permittivity": 12.5, "electronic_permittivity": 3.92, "ionic_permittivity": 8.54, "refractive_index": 1.98, "principal_refractive_indices": [1.963, 1.97, 2.009], "birefringence": 0.046, "reflectance_below_the_gap": 0.108, "electronic_polarisability_Å3_per_formula_unit": 13.0, "static_permittivity_tensor": [[13.6, 0, 0], [0, 13.3, 0], [0, 0, 10.5]], "electronic_permittivity_tensor": [[4.04, 0, 0], [0, 3.88, 0], [0, 0, 3.85]], "born_charges_e": [{"site": "Ba", "mean": 2.68, "tensor": [[2.46, 0, 0.01], [0, 2.46, 0], [0.01, 0, 3.13]]}, {"site": "In1", "mean": 3.19, "tensor": [[3.56, 0, 0], [0, 3.21, 0], [-0.06, 0, 2.78]]}, {"site": "In2", "mean": 3.15, "tensor": [[3.36, 0, 0], [0, 3.32, 0], [0.06, 0, 2.77]]}, {"site": "O1", "mean": -2.3, "tensor": [[-2.69, 0, 0.11], [0, -1.74, 0], [0.12, 0, -2.47]]}, {"site": "O2", "mean": -2.28, "tensor": [[-1.97, 0, 0], [0, -2.77, 0], [-0.05, 0, -2.09]]}, {"site": "O3", "mean": -2.3, "tensor": [[-2.67, 0, -0.11], [0, -1.75, 0], [-0.12, 0, -2.47]]}, {"site": "O4", "mean": -2.14, "tensor": [[-2.05, 0, -0.01], [0, -2.73, 0], [0.05, 0, -1.64]]}], "infrared_active_frequencies_cm-1": [61, 87, 132, 138, 162, 218, 228, 243, 281, 331, 338, 372, 374, 406, 464, 473, 501, 523], "permittivity_that_each_adds": [1.0, 0.39, 0.07, 0.07, 0.77, 0.03, 0.04, 1.82, 0.2, 0.4, 1.67, 1.17, 0.78, 0.07, 0.01, 0.04, 0.02, 0.0], "other_optical_frequencies_cm-1": [94, 103, 114, 120, 121, 151, 162, 185, 233, 234, 240, 295, 336, 372, 389, 428, 467, 468, 492, 510, 549], "highest_polar_longitudinal_frequency_cm-1": 550}, "structure": {"cell": {"a": 6.379, "b": 4.352, "c": 8.09, "beta": 101.19}, "sites": [["Ba", "2e", 0.2315, 0.25, 0.4267], ["In", "2e", 0.3457, 0.25, 0.8684], ["In", "2e", 0.8442, 0.25, 0.8883], ["O", "2e", 0.0396, 0.25, 0.6946], ["O", "2e", 0.1454, 0.25, 0.0702], ["O", "2e", 0.5593, 0.25, 0.6895], ["O", "2e", 0.6376, 0.25, 0.0693]], "relaxed_in": "r²SCAN", "starting_structure": "a calculated one from the Open Quantum Materials Database"}, "ground_state": {"method": "r²SCAN", "program": "dft", "energy_above_hull_meV_per_atom": 0, "magnetic_order": "none"}, "notes_on_the_results": {"notes": ["Of the 8.54 that the ions add to the mean permittivity, 1.82 comes from the vibration at 243 cm⁻¹ (kinetic energy 89% O), 1.67 from that at 338 cm⁻¹ (84% O and 16% In) and 1.17 from that at 372 cm⁻¹ (79% O and 20% In). The lowest vibration that adds 0.1 or more is at 61 cm⁻¹ (67% Ba and 28% In), and adds 1.00. The polar vibrations' mean frequency, weighted by what each adds and taken over inverse squares, is 142 cm⁻¹.", "The lowest optical vibration's kinetic energy is 67% Ba and 28% In, and the highest one's 98% O.", "The structure's symmetry forbids piezoelectricity."]}, "run_times": {"this_property": ["r²SCAN DFPT Γ-point phonons, permittivity and Born charges with their ground state (14 atoms, 72 k-points, further k-points of its own for the field's response): 38 s on 16 vCPUs (AMD EPYC)."]}}